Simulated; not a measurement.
{"formula": "Ba2LaZn2TaO8", "space_group": "P4/mmm", "property": "Seebeck coefficient against doping and temperature", "of": {"carriers": "holes"}, "method": {"name": "Boltzmann equation at a constant relaxation time, on HSE06's bands with spin–orbit coupling, as our own script fitted them to its levels and r²SCAN's", "program": "The DFT code and BoltzTraP2 26.3.1", "known_error": "In our tests on 16 doped crystals with gaps under 1 eV in r²SCAN, it missed 66 measured coefficients by 20 μV/K in the median, and nine in ten by under 70. Our checks add no k-points between the lines that a note describes, so a value can occasionally be off by several times what they show, above all where many bands cross near an edge, as in a supercell."}, "notes": ["Each mass is that of one parabolic band with as many holes and the same conductivity or Seebeck coefficient.", "While one sign of carrier conducts, the coefficient depends on how the relaxation time changes with energy, and not on its length. The second set of values has scattering in proportion to the density of states, which in doped crystals missed measurements by more, nearly always falling short, and sometimes had the wrong sign.", "The highest power factor is sought among the dopings of 10¹⁷ to 10²¹ per cm³ that give the coefficient the carriers' own sign, and leave the Fermi level within 0.5 eV of the gap.", "Doping only moves the Fermi level in the static crystal's bands, which is crude at 10²¹ per cm³. Phonon drag and polarons are left out, and whether the crystal can be so doped or so heated isn't calculated.", "The remaining notes are on the crystal's structure and ground state.", "The gap of an oxide of Zn, Cd, In or tetravalent Sn in r²SCAN is often half the real one."], "caution": "Some of these results are doubtful; see the notes after them.", "values": {"net_doping_per_cm3": [1e+18, 1e+19, 1e+20, 1e+21], "seebeck_coefficient_microvolt_per_K": {"300 K": [522, 325, 143, 28], "600 K": [607, 409, 217, 55], "900 K": [647, 454, 258, 79]}, "seebeck_coefficient_with_scattering_by_density_of_states_microvolt_per_K": {"300 K": [494, 296, 103, 25], "600 K": [571, 373, 184, 49], "900 K": [609, 424, 232, 69]}, "seebeck_coefficient_by_axis_microvolt_per_K": {"a": {"300 K": [522, 325, 143, 28], "600 K": [607, 409, 217, 55], "900 K": [647, 454, 258, 79]}, "c": {"300 K": [null, null, null, null], "600 K": [null, null, null, null], "900 K": [null, null, null, null]}}, "conductivity_over_relaxation_time_1e18_per_ohm_m_s": {"300 K": [0.035, 0.35, 3.5, 32], "600 K": [0.034, 0.34, 3.4, 31], "900 K": [0.033, 0.33, 3.3, 31]}, "conductivity_over_relaxation_time_by_axis_1e18_per_ohm_m_s": {"a": {"300 K": [0.053, 0.53, 5.2, 47], "600 K": [0.051, 0.51, 5.1, 47], "900 K": [0.05, 0.5, 4.9, 46]}, "c": {"300 K": [null, null, null, null], "600 K": [null, null, null, null], "900 K": [null, null, null, null]}}, "undoped_seebeck_coefficient_microvolt_per_K": {"600 K": -299, "900 K": -197}, "undoped_seebeck_coefficient_with_scattering_by_density_of_states_microvolt_per_K": {"600 K": -749, "900 K": -550}, "undoped_seebeck_coefficient_by_axis_microvolt_per_K": {"a": {"600 K": -299, "900 K": -197}, "c": {"600 K": null, "900 K": null}}, "undoped_conductivity_over_relaxation_time_1e18_per_ohm_m_s": {"600 K": 3.7e-05, "900 K": 0.0035}, "undoped_conductivity_over_relaxation_time_by_axis_1e18_per_ohm_m_s": {"a": {"600 K": 5.6e-05, "900 K": 0.0052}, "c": {"600 K": null, "900 K": null}}, "undoped_carriers_of_each_sign_per_cm3": {"600 K": 390000000000000.0, "900 K": 3.8e+16}, "fermi_level_below_the_valence_band_top_eV": {"300 K": [-0.1, -0.04, 0.04, 0.29], "600 K": [-0.25, -0.13, 0.01, 0.29], "900 K": [-0.41, -0.23, -0.04, 0.28]}, "conductivity_mass_in_electron_masses": {"300 K": [0.8, 0.8, 0.81, 0.89], "600 K": [0.83, 0.83, 0.83, 0.9], "900 K": [0.85, 0.85, 0.85, 0.91]}, "seebeck_mass_in_electron_masses": {"300 K": [1.2, 1.2, 1.2, 0.94], "600 K": [1.2, 1.2, 1.2, 0.94], "900 K": [1.1, 1.1, 1.1, 0.92]}, "highest_power_factor_over_relaxation_time_1e10_W_per_m_K2_s": {"300 K": 7.2, "600 K": 18, "900 K": 28}, "doping_at_that_power_factor_per_cm3": {"300 K": 2e+20, "600 K": 2e+20, "900 K": 3e+20}, "seebeck_coefficient_at_that_power_factor_microvolt_per_K": {"300 K": 118, "600 K": 152, "900 K": 161}, "gap_of_these_bands_eV": 1.27}, "structure": {"cell": {"a": 4.037, "c": 11.829}, "sites": [["Ba", "2g", 0, 0, 0.3032], ["La", "1a", 0, 0, 0], ["Zn", "2h", 0.5, 0.5, 0.1579], ["Ta", "1d", 0.5, 0.5, 0.5], ["O", "2e", 0, 0.5, 0.5], ["O", "2h", 0.5, 0.5, 0.3351], ["O", "4i", 0, 0.5, 0.1316]], "relaxed_in": "r²SCAN", "starting_structure": "a calculated one from the Open Quantum Materials Database"}, "ground_state": {"method": "r²SCAN", "program": "dft", "energy_above_hull_meV_per_atom": 30, "magnetic_order": "none"}, "notes_on_the_results": {"notes": ["The bands are r²SCAN's, corrected by a fit to HSE06's own levels at 42 k-points. Near the edges the fit misses a point that is left out of it by about 1 meV, on average.", "The bands have a gap of 1.27 eV, against a gap of 0.26 eV in r²SCAN with spin–orbit coupling. HSE06 places f bands only roughly, so these results would be unreliable if the narrow f bands of La lay near a band edge, which this calculation doesn't tell.", "Within 0.3 eV of their top, the valence bands have maxima at M (one valley) and at M (one valley, 0.08 eV lower). Valleys with a barrier of under 15 meV between them count as one. Where two bands cross, the interpolation can make the crossing look like a valley.", "The sums count the calculated bands' states within 1.2 eV of the band edges, with BoltzTraP2's limit on the Fermi function's argument (fd._FD_XMAX) set to 60. For the second set, our script finds the mean squared velocity at each energy in bins of 0.005 meV, on up to eight randomly shifted k-meshes.", "BoltzTraP2 interpolated the bands from 328 k-points that symmetry leaves distinct, and misses further points near the edges by about 1 meV. The crystal's lattice planes lie up to 11.8 Å apart, so each k-point near a band edge was put on a line of 16 across the zone, at right angles to those planes. As a check, the sums were repeated with lines of half as many, and with a Fourier series that is smoother from one line to the next, each time with other random shifts. That changes the given tables of Seebeck coefficients and conductivities by 4% or less, with a coefficient's size taken as at least 86 μV/K and at most 500. Any that it changes by over 5%, or doesn't give, is null, as is an axis's coefficient wherever its conductivity is. So is any mass or power factor that rests on one, or itself changes by over 10%, or whose best doping isn't settled. The values along an axis are null wherever it conducts under 2% as well as the best, since the fit's errors of a few meV can exceed the bands' own dispersion along it.", "At 900 K and light doping, the undoped crystal's own electrons and holes shrink the second set's values. Those values then hang on the gap.", "The undoped values hang on the gap, and the coefficient above all on the assumption that electrons and holes have the same relaxation time. At 600 and 900 K they hold only for a perfect crystal, since a real one's defects can outnumber so few carriers. At 300 K so few carriers cross the gap that they aren't given.", "The values without an axis are for grains of all orientations side by side. It can conduct under 5% as well along c as it does at best, so the coefficient there is of little use, and a few carriers of the other sign can set it."]}, "run_times": {"this_property": ["r²SCAN+SOC single point with band energies, 4 runs (14 atoms, 100 k-points): from 13 s (bands at 6 k-points) to 26 s (bands at 72 k-points) on 16 vCPUs (Intel Xeon), summing to 81 s.", "Gaussian-process model of a hybrid's correction to the bands, 3 runs: 1 s each on 4 vCPUs (Intel Xeon), summing to 3 s.", "HSE06+SOC single point with band energies, 2 runs (14 atoms, 16 k-points, light settings): 49 s (bands at 20 k-points) and 76 s (bands at 16 k-points) on 16 vCPUs.", "r²SCAN+SOC single point with band energies, 2 runs (14 atoms, 100 k-points, bands at 96 k-points): 33 to 60 s each on 16 vCPUs (Intel Xeon).", "BoltzTraP2, band interpolation and Boltzmann transport, 3 runs (14 atoms, 4 bands): from 5 s (184 irreducible k-points) to 8 s (328 irreducible k-points) on 4 vCPUs (AMD EPYC), summing to 20 s.", "BoltzTraP2, band interpolation and search for valleys (14 atoms, 4 bands, 142 irreducible k-points): 2 s on 4 vCPUs (AMD EPYC).", "Together these used 81 vCPU-minutes."]}}